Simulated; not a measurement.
{"formula": "La2Pt3Sb", "space_group": "Fmmm", "property": "electric field gradients and quadrupole couplings", "method": {"name": "r²SCAN", "program": "dft", "known_error": "These runs use's own PAW data, which differ from the ground state's."}, "notes": ["The gradients are for atoms at rest. Vzz is the tensor's principal value of largest size. A coupling is the size of eQVzz/h, for the isotope's tabulated quadrupole moment Q (Stone, IAEA, INDC(NDS)-0833, 2021). A site's number counts its element's sites in the structure's order.", "Spin–orbit coupling is left out, which can move the gradients at and beside Pt and Sb. In our tests it moved some heavy elements' by next to nothing, and Bi's in Bi₂Se₃ by over half."], "caution": "Some of these results are doubtful; see the notes after them.", "structure": {"cell": {"a": 8.176, "b": 9.137, "c": 15.641}, "sites": [["La", "8f", 0.25, 0.25, 0.25], ["La", "8g", 0.2341, 0, 0], ["Pt", "8i", 0, 0, 0.1663], ["Pt", "16m", 0, 0.2484, 0.0833], ["Sb", "8i", 0, 0, 0.3352]], "relaxed_in": "r²SCAN", "starting_structure": "a calculated one from the Alexandria database"}, "values": {"sites": {"La1": {"Vzz_1e21_V_per_m2": -4.83, "asymmetry": 0.0, "isotope": "139La", "quadrupole_coupling_size_MHz": 24.1, "highest_NQR_line_MHz": 5.16}, "La2": {"Vzz_1e21_V_per_m2": -6.61, "asymmetry": 0.56, "isotope": "139La", "quadrupole_coupling_size_MHz": 32.9, "highest_NQR_line_MHz": 6.83}, "Pt1": {"Vzz_1e21_V_per_m2": 27.4, "asymmetry": 0.35, "Vzz_axis": "along a"}, "Pt2": {"Vzz_1e21_V_per_m2": 28.5, "asymmetry": 0.4, "Vzz_axis": "along a"}, "Sb": {"Vzz_1e21_V_per_m2": -14.4, "asymmetry": 0.06, "isotope": "121Sb", "quadrupole_coupling_size_MHz": 189, "highest_NQR_line_MHz": 56.7}}}, "ground_state": {"method": "r²SCAN", "program": "dft", "energy_above_hull_meV_per_atom": 83, "magnetic_order": "none"}, "notes_on_the_results": {"notes": ["By Löwdin's projections in the DFT code, Pt1's d orbitals hold 9.05 electrons, and dxy + dx²−y² − (dxz + dyz)/2 − dz² is −0.18, with z along the axis of Vzz; Pt2's d orbitals hold 9.05 electrons, and dxy + dx²−y² − (dxz + dyz)/2 − dz² is −0.17, with z along the axis of Vzz. These counts move charge from anions to cations, so they compare only between sites with like neighbours, and to about 0.03 electron. A positive imbalance makes Vzz more positive, but uneven p orbitals, which aren't counted, often outweigh it.", "The gradient at Pt1 and Pt2 is what is left of large parts that cancel.", "At La1, La2 and Sb, a coarser mesh of k-points may change the gradient by up to a quarter, or by 0.04 × 10²¹ V/m² where it is small.", "We haven't compared a gradient at Pt1 and Pt2 with measurement, so the known error doesn't cover it."]}, "run_times": {"this_property": ["r²SCAN single point with electric field gradients (12 atoms, 720 k-points): 5.0 min on 4 vCPUs (Intel Xeon).", "r²SCAN single point with electric field gradients on a coarser k-mesh as a check (12 atoms, 288 k-points): 42 s on 4 vCPUs (Intel Xeon).", "r²SCAN single point (12 atoms, 288 k-points): 83 s on 4 vCPUs (Intel Xeon).", "Together these used 29 vCPU-minutes."]}}